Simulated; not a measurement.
{"formula": "Ba6Ca3Mg", "space_group": "P2_1/m", "property": "Bader charges", "method": {"name": "r²SCAN, with Bader's analysis of the density", "program": "our DFT code", "known_error": "In our tests on over 100 crystals, our DFT code's and VASP's mean charges of an element differed by 0.01 e in the median, and by about 0.3 e at most, in perchlorates, where our DFT code's match a calculation with all the electrons."}, "notes": ["Sites are numbered by element in the order of the structure's list, and are given only where an element's atoms differ by 0.05 e or more.", "A Bader charge is not an oxidation state: in a salt it's usually smaller, and in an alloy it also counts how the atoms share the space.", "Our own script averages the atoms' charges, and gives any maximum of the density on a bond between two like atoms of a non-metal or metalloid to those atoms."], "caution": "Some of these results are doubtful; see the notes after them.", "values": {"mean_charges_e": null}, "structure": {"cell": {"a": 11.35, "b": 6.812, "c": 15.023, "beta": 111.53}, "sites": [["Ba", "2e", 0.0255, 0.25, 0.4216], ["Ba", "2e", 0.2676, 0.25, 0.0085], ["Ba", "2e", 0.3458, 0.25, 0.3335], ["Ba", "2e", 0.417, 0.25, 0.6425], ["Ba", "2e", 0.6422, 0.25, 0.191], ["Ba", "2e", 0.8269, 0.25, 0.8389], ["Ca", "2e", 0.1024, 0.25, 0.7245], ["Ca", "2e", 0.733, 0.25, 0.5303], ["Ca", "2e", 0.9616, 0.25, 0.1285], ["Mg", "2e", 0.5399, 0.25, 0.9143]], "relaxed_in": "r²SCAN", "starting_structure": "a calculated one from the Alexandria database"}, "ground_state": {"method": "r²SCAN", "program": "our DFT code", "energy_above_hull_meV_per_atom": 12, "magnetic_order": "ferrimagnetic"}, "notes_on_the_results": {"notes": ["A run for this analysis departs from the ground state's: a moment differs by 0.56 μB. So one of the two isn't converged, or they are in different states. For that reason its figures, which follow, don't count as the crystal's values.", "Bader charges, in e, as each element's mean: Ba +0.57, Ca −0.67 and Mg −1.44.", "Where an element's atoms differ, their charges by site are: Ba1 +0.46, Ba2 +0.77, Ba3 +0.33, Ba4 +0.56, Ba5 +0.76, Ba6 +0.56, Ca1 −0.75, Ca2 −0.66 and Ca3 −0.58.", "The atoms' regions have mean volumes, in Å³, of: Ba 47.6, Ca 63.5 and Mg 64.2.", "The remaining notes are on the crystal's structure and ground state.", "DFT often gives a metal weak moments that the real one lacks, so this one's may not be real."]}, "run_times": {"this_property": ["Our DFT code, r²SCAN single point with Bader charges (20 atoms, 96 k-points, spin-polarised): 28 min on 32 vCPUs (AMD EPYC)."]}}